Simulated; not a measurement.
{"formula": "RaSr2P2", "space_group": "P-3m1", "property": "spin–orbit splittings at the band edges", "method": {"name": "r²SCAN with spin–orbit coupling", "program": "dft", "known_error": "In our tests on 11 semiconductors with no atom heavier than tellurium, r²SCAN's split-off energies were typically 5% under the measured ones (in Carrier and Wei, arXiv:cond-mat/0403409), while its gaps are usually too narrow, and its spin splittings have had only one test against measurement (Sakano et al., arXiv:1205.3005)."}, "notes": ["The bands, and so the gap, were made self-consistent with spin–orbit coupling, with no atom moved.", "The crystal has an inversion, which with time reversal keeps every level twofold, so no band's spins are split.", "The remaining notes are on the crystal's structure and ground state.", "Nearly all the compounds of Ra from which the hull is built are copies of like elements' compounds, so a missing competing phase is likelier than usual.", "The gap in r²SCAN+rVV10 is typically 20 to 30% too narrow, by our tests."], "structure": {"cell": {"a": 5.024, "c": 8.044}, "sites": [["Ra", "1a", 0, 0, 0], ["Sr", "2d", "1/3", "2/3", 0.3556], ["P", "2d", "1/3", "2/3", 0.7481]], "relaxed_in": "r²SCAN+rVV10", "starting_structure": "a guess, made by putting other elements into another crystal's structure, with its cell estimated from like compounds, by learned potentials and a fit to DFT's volumes"}, "values": {"r²SCAN_gap_without_the_coupling_eV": 1.74, "r²SCAN_gap_with_the_coupling_eV": 1.7, "valence_top_at": "M", "conduction_bottom_at": "M", "valence_spin_splitting_meV": 0, "valence_spin_splitting_coefficient_α_eV_Å": 0, "conduction_spin_splitting_meV": 0, "conduction_spin_splitting_coefficient_α_eV_Å": 0}, "ground_state": {"method": "r²SCAN+rVV10", "program": "dft", "energy_above_hull_meV_per_atom": 0, "magnetic_order": "none"}, "notes_on_the_results": {"notes": ["Without the coupling, neither edge is a threefold level that lies clear of the other bands, so no split-off energy is given."]}, "run_times": {"this_property": ["r²SCAN single point, 2 runs (5 atoms): 5 s (75 k-points) and 9 s (288 k-points) on 4 vCPUs (Intel Xeon).", "r²SCAN single point with band energies, 2 runs (5 atoms, 75 k-points): 5 s (bands at 7 k-points) and 8 s (bands at 63 k-points) on 4 vCPUs (Intel Xeon).", "r²SCAN+SOC single point with band energies (5 atoms, 75 k-points, with a search for the band edges over many further k-points): 16 s on 16 vCPUs (AMD EPYC).", "Together these used 6.1 vCPU-minutes."]}}